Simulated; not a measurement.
{"formula": "Rb2K(CO3)2", "space_group": "C2/m", "property": "orbital make-up of the electronic states", "method": {"name": "r²SCAN, with Löwdin's projections of the states", "program": "our DFT code", "known_error": "In our tests on 61 crystals, our DFT code and VASP agreed within 0.05 eV on a centre and 1 point on a share nine times in ten, but another choice of orbitals often changes a share by 10 to 60% of itself, and typically moves a centre by 0.1 eV, or by 0.3 for an early metal's d and 0.7 for a metal's p."}, "notes": ["Our DFT code projects the states on free atoms' orbitals, made orthogonal by Löwdin's method, and our own script averages over energy, so counts and shares are approximate.", "A shell's centre is the mean energy of the middle 80% of its filled states, over all its element's atoms, and its marks are the means around their 10% and 90% points. Its count includes its share of the bonds, so a formally empty shell has one too.", "What a shell has below the lowest energy that is counted, as in the 2s bands of N, O and F, is left out, so its count can be short.", "Energies are from the Fermi level, and states are counted down to −12 eV, or −17 for Rb 4p and K 3p. A shell may have gaps between its marks, so its centre is a mean and needn't be a level. Weight in a distant band can pull a mark far out, and the centre too.", "Densities of states are of both spins, and are converged to about 5%, except beside narrow peaks and in dips. Those at the Fermi level are averaged over about 0.1 eV, so beside a steep edge they take in its tail.", "The empty d shells of Rb and K aren't projected on, though those of Ca, Sr and Ba are. So the other atoms' figures take in part of that weight, and can read up to about a fifth higher than they would beside one of those three.", "The rest of the states lies in shells that aren't named, such as most elements' outer s, or in no orbital, as between the atoms. Most metals' empty p shells aren't projected on, so their neighbours' counts and shares take in part of that weight.", "These states are calculated without spin–orbit coupling, which would split Rb 4p.", "The remaining notes are on the crystal's structure and ground state.", "r²SCAN can give a metal moments that are too large, or that the real one lacks, and can choose the wrong order."], "caution": "The crystal's structure or ground state is in some doubt; see the notes after the results.", "structure": {"cell": {"a": 10.386, "b": 5.725, "c": 7.289, "beta": 121.59}, "sites": [["Rb", "4i", 0.2032, 0, 0.6797], ["K", "2a", 0, 0, 0], ["C", "4i", 0.4474, 0, 0.252], ["O", "4i", 0.3053, 0, 0.1769], ["O", "8j", 0.0188, 0.3064, 0.288]], "relaxed_in": "r²SCAN", "starting_structure": "a calculated one from the Alexandria database"}, "values": {"filled_shells": {"Rb 4p": {"electrons_per_atom": 6.0, "centre_eV": -9.44, "lower_mark_eV": -9.7, "upper_mark_eV": -9.1}, "K 3p": {"electrons_per_atom": 6.0, "centre_eV": -12.01, "lower_mark_eV": -12.1, "upper_mark_eV": -11.9}, "C 2p": {"electrons_per_atom": 1.4, "centre_eV": -5.95, "lower_mark_eV": -6.3, "upper_mark_eV": -5.5}, "O 2p": {"electrons_per_atom": 4.8, "centre_eV": -3.18, "lower_mark_eV": -6.8, "upper_mark_eV": -1.1}}, "states_at_the_fermi_level_per_eV_per_atom": 0.79, "mean_states_per_eV_per_atom_in_ranges_from_the_fermi_level": {"−1.5 to 0 eV": 0.32, "−0.3 to 0 eV": 0.3, "0 to 0.3 eV": 0.31, "0 to 1.5 eV": 0.061}, "shares_at_the_fermi_level_percent": {"O 2p": 99, "the rest": 1}, "states_at_the_fermi_level_per_eV_per_atom_of_its_element": {"C 2p": 0.0, "O 2p": 1.43}}, "ground_state": {"method": "r²SCAN", "program": "our DFT code", "energy_above_hull_meV_per_atom": 21, "magnetic_order": "ferromagnetic", "kind_of_order_is_decided_in_this_method": false}, "notes_on_the_results": {"notes": ["Within 1.5 eV of the Fermi level the density of states, per eV and atom and averaged over about 0.1 eV, is highest (1.50) at the lower end of that range. Within 1.5 eV of the Fermi level it is lowest (0.000) at the upper end of that range.", "The remaining notes are on the crystal's structure and ground state.", "The magnetic order is undecided, since a rougher run with opposed spins, which are slight within the atomic spheres, ended near or below parallel spins and wasn't followed up.", "The ground state's Fermi level lies about 0.1 eV above a gap of about 0.6 eV, with 1 electron between them for every 11 atoms, and about 0.1 eV below a gap of about 4.8 eV, with 1 hole between them for every 11 atoms. The crystal's carriers and moments are those of holes in its anions' p bands. A functional without exact exchange spreads such holes too far, and so can a hybrid on the same symmetric structure. A real crystal would probably trap them, on single anions or in bonds between two, and not be a magnetic metal."]}, "run_times": {"this_property": ["Our DFT code, r²SCAN single point with density of states (11 atoms, 8×8×8 k-mesh, 14×14×14 k-mesh for the density of states, spin-polarised): 3.2 min on 16 vCPUs (Intel Xeon)."]}}